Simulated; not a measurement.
{"formula": "K2Zn2TeO6", "space_group": "C2/m", "property": "relaxed structure and formation energy", "method": {"name": "r²SCAN", "program": "dft", "known_error": "On oxides and halides in our tests, it missed measured formation enthalpies by 0.07 eV per atom and volumes by 1% on average. Its competing phases and elements may have used any of our builds. Put on one zero, their energies agreed within 0.13 meV per atom in nine of ten, but about one magnetic run in fifty ended in another state."}, "notes": ["A learned potential took the relaxation's first steps, and DFT finished it. No distortion of lower symmetry was looked for, except any that an order of spins or orbitals brings, so the crystal may be unstable against one.", "The values with spin–orbit coupling rest on a further run, with no atom moved. All the others leave it out.", "The hull is built from a list of measured and predicted phases of these elements, in the same method. Most of those were relaxed by a learned potential and then loosely by DFT, which in a few left the potential's cell as it was.", "A label such as O1 counts that element's sites, in the structure's order.", "The formation energy is relative to bcc K, hcp Zn, trigonal Te and O₂ molecules.", "Our list of phases has no other structure of this formula, so none was compared.", "The gap in r²SCAN is typically 20 to 30% too narrow, by our tests."], "values": {"formation_energy_eV_per_atom": -1.584, "energy_above_hull_meV_per_atom": 2, "cohesive_energy_eV_per_atom": 3.76, "band_gap_eV": 2.84, "gap_is_direct": false, "least_direct_gap_eV": 2.9, "density_g_per_cm3": 4.69, "volume_Å3_per_atom": 13.92, "magnetic_order": "none", "formation_energy_with_spin_orbit_eV_per_atom": -1.578, "band_gap_with_spin_orbit_eV": 2.85, "least_direct_gap_with_spin_orbit_eV": 2.9, "dimensions_of_bonding": 3, "is_polar": false, "nearest_neighbours_Å": {"Te–O": 1.95, "Zn–O": 2.11, "K–O": 2.68}, "neighbours": {"K": "6 O (2 at 2.68, 2 at 2.69 and 2 at 2.74 Å)", "Zn": "6 O (2 at 2.11, 2 at 2.13 and 2 at 2.19 Å) [ZnO₆ octahedron, angles 77 to 99°]", "Te": "6 O at 1.95 Å [TeO₆ octahedron, angles 87 to 93°]", "O1": "1 Te at 1.95 Å, 2 Zn at 2.11 Å and 2 K at 2.68 Å", "O2": "1 Te at 1.95 Å, 2 Zn at 2.13 and 2.19 Å and 2 K at 2.69 and 2.74 Å"}, "shortest_distances_of_other_pairs_Å": {"K–K": 3.02, "Zn–Zn": 3.03, "K–Zn": 3.51}, "lowest_mixture_of_other_formulas": [{"formula": "K2TeO4", "space_group": "C2/c", "share_of_atoms": 0.636, "formation_energy_eV_per_atom": -1.558, "structure_is_from": "our own calculations"}, {"formula": "ZnO", "space_group": "P6_3mc", "share_of_atoms": 0.364, "formation_energy_eV_per_atom": -1.636, "structure_is_from": "the Materials Project"}], "energy_above_that_mixture_meV_per_atom": 2}, "structure": {"cell": {"a": 5.403, "b": 9.171, "c": 6.528, "beta": 108.76}, "sites": [["K", "4g", 0, 0.1765, 0], ["Zn", "4h", 0, 0.3348, 0.5], ["Te", "2c", 0, 0, 0.5], ["O", "4i", 0.2405, 0, 0.3322], ["O", "8j", 0.2139, 0.1543, 0.6739]], "relaxed_in": "r²SCAN", "before_relaxation": {"source": "a calculated one, made by putting other elements into a structure from the Materials Project or the Crystallography Open Database and relaxing it with the learned potential PET-OMat", "space_group": "C2/m", "cell": {"a": 5.502, "b": 9.32, "c": 6.617, "beta": 109.27}, "sites": [["K", "4g", 0, 0.176, 0], ["Zn", "4h", 0, 0.3345, 0.5], ["Te", "2c", 0, 0, 0.5], ["O", "4i", 0.2392, 0, 0.3326], ["O", "8j", 0.2139, 0.1542, 0.6757]]}}, "notes_on_the_results": {"notes": ["Through its 6 O, Zn shares edges with 3 Zn and 3 Te. Through its 6 O, Te shares edges with 6 Zn. That count leaves out K.", "The relaxed crystal is itself among the listed phases, one from Alexandria.", "No moments survive from a start with parallel spins.", "The band gap is indirect, from a point near k = (0.24, 1, −0.23) to Γ. The least direct gap lies at Γ. Here k is in the reciprocal axes of the conventional cell."]}, "run_times": {"relaxation_and_ground_state": ["The learned potential PET-MAD, first guess at the structure, which DFT may not use (11 atoms): 13 s on 4 vCPUs (AMD EPYC).", "r²SCAN single point, 3 runs (11 atoms): from 6 s (45 k-points) to 17 s (240 k-points) on 4 vCPUs, summing to 32 s.", "r²SCAN relaxation (11 atoms, 63 k-points, 5 steps): 13 s on 4 vCPUs (Intel Xeon).", "r²SCAN single point with band energies (11 atoms, 63 k-points, bands at 136 k-points): 12 s on 16 vCPUs (Intel Xeon).", "r²SCAN single point with band energies, 2 runs (11 atoms, 63 k-points): 10 s (bands at 15 k-points) and 11 s (bands at 10 k-points) on 4 vCPUs (Intel Xeon).", "r²SCAN+SOC single point with band energies (11 atoms, 45 k-points, bands at 12 k-points): 26 s on 16 vCPUs (Intel Xeon).", "Together these used 15 vCPU-minutes."]}}